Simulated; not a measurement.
{"formula": "BaCuSi2", "space_group": "Pmmn", "property": "orbital make-up of the electronic states", "method": {"name": "r²SCAN, with Löwdin's projections of the states", "program": "our DFT code", "known_error": "In our tests on 61 crystals, our DFT code and VASP agreed within 0.05 eV on a centre and 1 point on a share nine times in ten, but another choice of orbitals often changes a share by 10 to 60% of itself, and typically moves a centre by 0.1 eV, or by 0.3 for an early metal's d and 0.7 for a metal's p."}, "notes": ["Our DFT code projects the states on free atoms' orbitals, made orthogonal by Löwdin's method, and our own script averages over energy, so counts and shares are approximate.", "A shell's centre is the mean energy of the middle 80% of its filled states, over all its element's atoms, and its marks are the means around their 10% and 90% points. Its count includes its share of the bonds, so a formally empty shell has one too.", "Energies are from the Fermi level, and states are counted down to −12 eV, or −17 for Ba 5p and Si 3p. A shell may have gaps between its marks, so its centre is a mean and needn't be a level. Weight in a distant band can pull a mark far out, and the centre too.", "Densities of states are of both spins, and are converged to about 5%, except beside narrow peaks and in dips. Those at the Fermi level are averaged over about 0.1 eV, so beside a steep edge they take in its tail.", "The rest of the states lies in shells that aren't named, such as most elements' outer s, or in no orbital, as between the atoms. Most metals' empty p shells aren't projected on, so their neighbours' counts and shares take in part of that weight.", "The empty d shell of Ba is projected on for the shares, and not for the counts.", "The d shell of Ba is wide enough to take in part of the neighbours' states, so its weight at the Fermi level can be too high.", "These states are calculated without spin–orbit coupling, which would split Ba 5p."], "structure": {"origin_choice": 2, "cell": {"a": 4.065, "b": 6.55, "c": 6.552}, "sites": [["Ba", "2a", 0.25, 0.25, 0.1238], ["Cu", "2b", 0.25, 0.75, 0.4203], ["Si", "4e", 0.25, 0.0598, 0.6365]], "relaxed_in": "r²SCAN", "starting_structure": "a calculated one from the Alexandria database"}, "values": {"filled_shells": {"Ba 5p": {"electrons_per_atom": 5.9, "centre_eV": -13.91, "lower_mark_eV": -14.3, "upper_mark_eV": -12.9}, "Cu 3d": {"electrons_per_atom": 9.7, "centre_eV": -4.3, "lower_mark_eV": -5.4, "upper_mark_eV": -3.1}, "Si 3p": {"electrons_per_atom": 3.3, "centre_eV": -3.57, "lower_mark_eV": -8.6, "upper_mark_eV": -1.0}}, "states_at_the_fermi_level_per_eV_per_atom": 0.31, "mean_states_per_eV_per_atom_in_ranges_from_the_fermi_level": {"−1.5 to 0 eV": 0.31, "−0.3 to 0 eV": 0.28, "0 to 0.3 eV": 0.29, "0 to 1.5 eV": 0.38}, "shares_at_the_fermi_level_percent": {"Si 3p": 39, "Ba 5d": 38, "Cu 3d": 6, "the rest": 17}, "states_at_the_fermi_level_per_eV_per_atom_of_its_element": {"Ba 5d": 0.46, "Cu 3d": 0.075, "Si 3p": 0.24}}, "ground_state": {"method": "r²SCAN", "program": "our DFT code", "energy_above_hull_meV_per_atom": 70, "magnetic_order": "none"}, "notes_on_the_results": {"notes": ["Within 1.5 eV of the Fermi level the density of states, per eV and atom and averaged over about 0.1 eV, is highest (0.68) at +1.15 eV. Within 1.5 eV of the Fermi level it is lowest (0.21) at +0.65 eV."]}, "run_times": {"this_property": ["Our DFT code, r²SCAN single point with density of states, 2 runs (8 atoms, 324 k-points, 1,600-point k-mesh for the density of states): 17 to 21 s each on 16 vCPUs.", "Of these, the runs added for the analysis of the shells (methods run: r²SCAN) used 4.5 vCPU-minutes.", "Of these, the runs added for the analysis of the Fermi level (methods run: r²SCAN) used 5.6 vCPU-minutes.", "A calculation may also rest on runs that weren't added for it."]}}